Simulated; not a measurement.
{"formula": "C10H16ClNO4", "space_group": "P2_1/m", "property": "Bader charges", "method": {"name": "r²SCAN+rVV10, with Bader's analysis of the density", "program": "our DFT code", "known_error": "In our tests on over 100 crystals, our DFT code's and VASP's mean charges of an element differed by 0.01 e in the median, and by about 0.3 e at most, in perchlorates, where our DFT code's match a calculation with all the electrons."}, "notes": ["Sites are numbered by element in the order of the structure's list, and are given only where an element's atoms differ by 0.05 e or more.", "A Bader charge is not an oxidation state: in a salt it's usually smaller, and in an alloy it also counts how the atoms share the space.", "Our own script averages the atoms' charges, and gives any maximum of the density on a bond between two like atoms of a non-metal or metalloid to those atoms.", "The remaining notes are on the crystal's structure and ground state.", "In a crystal of molecules, the gap in r²SCAN+rVV10 was typically 35 to 45% narrower than by G₀W₀ in our tests."], "structure": {"cell": {"a": 4.697, "b": 7.767, "c": 15.53, "beta": 97.54}, "sites": [["C", "2e", 0.0254, 0.25, 0.4696], ["C", "2e", 0.1612, 0.25, 0.3858], ["C", "2e", 0.1273, 0.25, 0.6357], ["C", "2e", 0.2517, 0.25, 0.5493], ["C", "2e", 0.3637, 0.25, 0.7107], ["C", "2e", 0.833, 0.25, 0.8396], ["C", "4f", 0.2818, 0.594, 0.1912], ["C", "4f", 0.5172, 0.5956, 0.2556], ["H", "2e", 0.0095, 0.25, 0.9689], ["H", "2e", 1.0021, 0.25, 0.3279], ["H", "4f", -0.0094, 0.1366, 0.6389], ["H", "4f", 0.1143, 0.6373, 0.5283], ["H", "4f", 0.2011, 0.1408, 0.9071], ["H", "4f", 0.1907, 0.0264, 0.1655], ["H", "4f", 0.2974, 0.1366, 0.3825], ["H", "4f", 0.392, 0.1374, 0.5471], ["H", "4f", 0.3901, 0.5259, 0.7204], ["O", "2e", 0.3577, 0.25, 0.0815], ["O", "2e", 0.7885, 0.25, 0.1792], ["O", "4f", 0.2363, 0.5987, 0.9544], ["N", "2e", 0.0779, 0.25, 0.9086], ["Cl", "2e", 0.6666, 0.25, 0.0892]], "relaxed_in": "r²SCAN+rVV10", "starting_structure": "a measured one from the Crystallography Open Database"}, "values": {"mean_charges_e": {"C": 0.01, "H": 0.12, "O": -1.06, "N": -1.15, "Cl": 3.32}, "charges_of_unlike_sites_e": {"C1": 0.04, "C2": -0.02, "C3": 0.03, "C4": 0.03, "C5": -0.02, "C6": 0.21, "C7": -0.02, "C8": -0.04, "H1": 0.52, "H2": 0.03, "H3": 0.01, "H4": -0.01, "H5": 0.5, "H6": 0.13, "H7": -0.01, "H8": -0.01, "H9": 0.07}, "mean_basin_volumes_Å3": {"C": 10.0, "H": 6.1, "O": 15.8, "N": 12.2, "Cl": 5.3}}, "ground_state": {"method": "r²SCAN+rVV10", "program": "our DFT code", "energy_above_hull_meV_per_atom": 406, "magnetic_order": "none"}, "notes_on_the_results": {"notes": ["The remaining notes are on the crystal's structure and ground state.", "Its volume ends 6% smaller than in the measured structure from which it began. The calculation leaves out thermal and zero-point expansion."]}, "run_times": {"this_property": ["Our DFT code, r²SCAN+rVV10 single point with Bader charges (64 atoms, 72 k-points): 21 s on 16 vCPUs (AMD EPYC)."]}}